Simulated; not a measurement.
{"formula": "SrPd3O4", "space_group": "Pm-3n", "property": "surface energy and work function", "of": {"face": "(1 1 0)", "termination": "half a plane of SrO2, with Pd at 1.03 Å beneath it as cut"}, "method": {"name": "r²SCAN on a slab", "program": "dft", "known_error": "In our r²SCAN tests, work functions were 0.2 eV too low on average and up to 0.7 (37 faces of 16 crystals), and five elements' mean surface energies within 21% of measurement; compounds' are untested."}, "notes": ["The surface stress is rough: in our test on one face of a metal, it went from 0.8 to 1.9 N/m with the mesh and the thickness.", "The cut leaves half of one plane on each side, and a face that ends in a whole plane can have very different values.", "The cut breaks 16.6 Sr–O (2.53 Å), 8.3 Pd–O (2.07 Å) and 4.1 Pd–Pd (2.92 Å) bonds per nm², for the two new faces together.", "The slab is bare and stoichiometric. A learned potential (PET-OMat) chose its cut and starting positions, from which r²SCAN relaxed it. A reconstruction may have been missed, and no other thickness was tried."], "caution": "The crystal's structure or ground state is in some doubt; see the notes after the results.", "values": {"surface_energy_J_per_m2": 1.71, "work_function_eV": 3.73, "tensile_surface_stress_averaged_over_directions_N_per_m": 2.3, "outer_atoms_move_out_from_slab_middle_A": {"O": -0.16, "Sr": 0.02}}, "structure": {"cell": {"a": 5.844}, "sites": [["Sr", "2a", 0, 0, 0], ["Pd", "6c", 0.25, 0, 0.5], ["O", "8e", 0.25, 0.25, 0.25]], "relaxed_in": "r²SCAN", "starting_structure": "a measured one from the Crystallography Open Database", "slab": {"atoms": 48, "thickness_A": 12.4, "surface_cell": {"a": 5.84, "b": 8.27, "gamma": 90.0}}}, "ground_state": {"method": "r²SCAN", "program": "dft", "energy_above_hull_meV_per_atom": 0, "magnetic_order": "none"}, "notes_on_the_results": {"notes": ["Another cut of this face gives 1.72 J/m², as the mean of its two sides.", "The remaining notes are on the crystal's structure and ground state.", "The ground state's bands, in r²SCAN, touch or overlap only slightly, and that functional can close a real gap."]}, "run_times": {"this_property": ["The learned potential PET-OMat, first guess at the structure, which DFT may not use (16 atoms): 8 s on 4 vCPUs (AMD EPYC).", "The learned potential PET-OMat, screening and relaxations of candidate slabs, 4 runs (at most 112 atoms): from 30 s (1 face) to 3.9 min (7 faces) on 16 vCPUs, summing to 6.9 min.", "r²SCAN relaxation in a fixed cell, 4 runs (cell with vacuum): from 42 s (48 atoms, 35 k-points, 4 steps) to 66 s (64 atoms, 25 k-points, 5 steps) on 16 vCPUs (AMD EPYC), summing to 3.7 min.", "r²SCAN single point, 6 runs: from 28 s (32 atoms, 588 k-points) to 77 s (64 atoms, 49 k-points, cell with vacuum) on 16 vCPUs (AMD EPYC), summing to 5.4 min.", "r²SCAN single point (16 atoms, 980 k-points): 98 s on 4 vCPUs (AMD EPYC).", "Together these used 4.4 vCPU-hours.", "These runs were for 4 cuts of its faces together."]}}